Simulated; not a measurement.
{"formula": "BaZnF4", "space_group": "Cmc2_1", "property": "point defect", "of": {"defect": "interstitial H"}, "method": {"name": "HSE06 supercell at one k-point, with the atoms held where r²SCAN left them after a search in PBEsol, and corrected for its size", "program": "VASP 6.6.1, with our DFT code for the band gap and the permittivities, and pydefect 0.10.1 for the correction", "known_error": "Hydrogen's levels were 0.09 eV from measured ones on average in eight semiconductors, though in wide gaps it came out deep where a shallow state is also seen."}, "notes": ["Charges from +1 to −1 were calculated, in a supercell of 48 atoms whose images lie 9.5 Å apart. There, at one mean-value k-point, away from Γ, VASP relaxed twelve defect structures with PBEsol, and then, with r²SCAN, the best at each charge that the defect held. A relaxation stops, often at its first step in the second functional, once it is predicted to gain under 4 meV more in the first or 8 meV in the second, and that gain is counted. One that runs out of steps may have up to 50 meV left. The size correction (after Kumagai and Oba) uses a static permittivity of 9.7 to 16.3 by axis.", "Only its likeliest places were calculated, so a lower one may have been missed. Only the nearest neighbours are listed, so longer bonds may be left out.", "The remaining notes are on the crystal's structure and ground state.", "The gap of a halide in r²SCAN is typically 25 to 35% too narrow, by our tests."], "caution": "Some of these results are doubtful; see the notes after them.", "structure": {"cell": {"a": 4.212, "b": 14.497, "c": 5.823}, "sites": [["Ba", "4a", 0, 0.1463, 0], ["Zn", "4a", 0, 0.4122, 0.0375], ["F", "4a", 0, 0.0777, 0.5483], ["F", "4a", 0, 0.3012, 0.2394], ["F", "4a", 0, 0.3312, 0.767], ["F", "4a", 0, 0.4718, 0.3615]], "relaxed_in": "r²SCAN", "starting_structure": "a measured one from the Crystallography Open Database"}, "values": {"host_band_gap_eV": 7.14, "stable_charges": [1, -1], "transition_levels": [{"charges": "+1/-1", "above_valence_band_eV": 4.92, "below_conduction_band_eV": 2.21}]}, "ground_state": {"method": "r²SCAN", "program": "our DFT code", "energy_above_hull_meV_per_atom": 2, "magnetic_order": "none"}, "notes_on_the_results": {"notes": ["VASP then ran HSE06 on four of the defect's structures and on the perfect cell, with the atoms held. Those are the states that were stable in r²SCAN or might become so, and the hybrid hasn't tested any other charge. The valence-band top is the perfect cell's highest level, moved by r²SCAN's step from its k-point to the true top, and the gap of 7.1 eV is HSE06's by our DFT code.", "As the Fermi level rises through the gap, the defect's charge goes from +1 to −1. (+1/−1) lies 4.92 eV above the valence-band top and 2.21 eV below the conduction-band bottom. It takes more than one electron at once (negative U), and there the charge 0 lies 1.71 eV higher.", "Counting from the valence-band top, the study from r²SCAN's energies, in the same gap, has (+1/−1) at 4.83 eV.", "At a charge of +1, it has 2 F at 1.08 to 1.19 Å. At a charge of −1, it has 1 Zn at 1.59 Å, and 2 F atoms have moved 1.0 to 1.1 Å away from it.", "At a charge of −1 at least one starting structure didn't settle, or rearranged the whole cell, and is left out.", "HSE06 often makes so wide a gap too narrow, by a few tenths of an eV or, in the widest, by over 2 eV, so levels may lie further from one edge or both than is given, and one just inside the true gap may be missed."]}, "run_times": {"this_property": ["Our DFT code, r²SCAN single point (12 atoms, 48 k-points): 11 s on 4 vCPUs (AMD EPYC).", "Our DFT code, HSE06 single point with band energies (12 atoms, 36 k-points, bands at 3 k-points): 51 s on 16 vCPUs (AMD EPYC).", "Our DFT code, r²SCAN single point with band energies (12 atoms, 135 k-points, bands at 4 k-points): 13 s on 4 vCPUs (AMD EPYC).", "Our DFT code, r²SCAN DFPT Γ-point phonons, permittivity and Born charges with their ground state (12 atoms, 48 k-points, further k-points of its own for the field's response): 24 s on 16 vCPUs (AMD EPYC).", "pydefect, finite-size charge corrections, 18 runs: 2 to 3 s each on 4 vCPUs (AMD EPYC), summing to 39 s.", "Its runs, timed or not, include those on the perfect crystal, and the semilocal search for the defect's structures."]}}